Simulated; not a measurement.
{"material": "amorphous SiO₂/largely crystalline HfO₂ with an oxide layer of 50% Al and 50% Dy", "family": "dipole layers between amorphous silica and largely crystalline hafnia", "design": {"dopant": "Al", "codopant": "Dy", "share": 50}, "added_cations_1e14_per_cm2": {"Al": 3.63, "Dy": 3.63}, "method": "Learned potentials made this structure. NEP89 quenched the two films, and PET-MAD relaxed them, and then, with every mass set to 25 u, melted the middle of the stack at 5000 K, held it at 3200 K for 4.5 ps, cooled it to 1400 K in 9 ps and then to 100 K, and relaxed it. r²SCAN in our DFT code at 500 eV (PAW, Γ point, dipole correction) then relaxed it for up to 12 steps, towards 0.12 eV/Å. Atoms tagged 0 stayed where the potentials put them, and those tagged 2 moved as one body. The undoped stacks' and crystalline oxides' values were calculated beforehand in our DFT code, with the same PAW files. A threshold shift is the vacuum step of a blank, which is the same stack with a layer of HfO₂, less this stack's. The learned potential is poor for open 4f shells, so it melted Y in place of Dy, and only the DFT relaxation tells the two apart. There Dy is trivalent, with its 4f electrons held in the core, so their levels are left out of the gap.", "check_against_measurements": "This method missed its check: for six elements, differences between mean shifts were 0.32 V off, where 0.25 was allowed and predicting no change gives 0.44. That supports a large change's direction, and not its size. The other quantities are unchecked. Measured with Al alone, in other stacks: +40 mV for each 10¹⁴/cm² (Suarez-Segovia et al., IEEE Electron Device Letters), and +0.12 V for 0.56 nm of its oxide (Zheng et al., IEEE Transactions on Electron Devices, 2022). Measured with Dy alone, in other stacks: about −0.25 V from a 1 nm cap, of which an unknown share reached the interface (Van Elshocht et al., Journal of Vacuum Science and Technology B 27, 209, 2009).", "limits": "There is no silicon channel, gate metal or fixed charge, and the layer was put at the interface by hand. The potentials have no explicit long-range electrostatics. PET-MAD's energies favour large dipoles more than r²SCAN's do, so it probably exaggerates differences between layers. The slab's free faces can set its gap. The melt's height is fixed by an assumed volume for each oxide, which the added thickness mostly repeats.", "note": "This is one small glass. Its step scatters from glass to glass by 0.6 to 1.2 V, depending on the layer, so only the mean of many is a prediction. A state's shares are as our DFT code divides it among the atoms, and another division would give other shares.", "caution": "Some of these results are doubtful; see the notes after them.", "zero_of_the_shifts": "The blank only adds HfO₂ to HfO₂, which should shift nothing, yet its vacuum step lies 0.26 ± 0.05 V from that of the stack with no layer, for an unknown cause. So the zero of these shifts is unsure by about that much, and those from the blank were mostly more negative than the measured ones. This layer's mean shift is negative from the blank and positive from the stack with no layer, so the calculation doesn't show which way it moves a threshold.", "threshold_shift_of_all_cells_V": {"mean": -0.203, "standard_error": 0.077, "cells": 127, "mean_from_the_stack_with_no_layer": 0.067}, "r2SCAN": {"vacuum_step_hafnia_less_silica_eV": -1.55, "slab_gap_eV": 4.315, "highest_filled_state_shares": {"O": 0.95, "Si": 0.0, "Hf": 0.05, "Al": 0.0, "Dy": 0.0}, "lowest_empty_state_shares": {"O": 0.38, "Si": 0.0, "Hf": 0.59, "Al": 0.0, "Dy": 0.02}, "threshold_shift_V": 0.26, "largest_force_left_eV_per_angstrom": 0.048, "dopants": {"Al": {"effective_coordination_number": 3.94, "oxygen_bond_angstrom": 1.761, "share_of_its_oxygens_on_Si": 0.54, "share_of_its_oxygens_on_Hf": 0.38}, "Dy": {"effective_coordination_number": 5.2, "oxygen_bond_angstrom": 2.289, "share_of_its_oxygens_on_Si": 0.33, "share_of_its_oxygens_on_Hf": 0.67}}, "Si_O_Si_bridges": 41, "oxygens_on_one_Si": 14, "O_O_bonds": 0}, "structure_from_the_learned_potentials": {"cell_angstrom": [10.5, 10.5, 29.0], "elements": "O Si O Si O O O Si Si Si Si O O O O O O O Si O O O O O O O O Si Si O O O Si Si Si Si O O O O O Si O Si Si O O Si O O O Si Si Si O O Si O O O O O O O O O O Si Si O O Si O O O Hf Hf O O O O Hf Hf O O Hf O O O Hf Hf O Hf O O O O O O Hf Hf Hf O Hf Hf O O O O O O O O O Hf Hf Hf O O O O Hf Hf O O O Hf O O Hf O Hf Hf O Hf O O O O Hf O O O O O O O O O Al Dy Al O O O O Dy Al O Dy O Al Dy O", "tags": "00011100100010000111001100100010110000110000111000011111110011111011111012211122112222122111112111222211121111111112222122222211112121212212222211111111111111111111", "positions_angstrom": [[5.39, 8.342, 5.872], [2.246, 3.444, 5.956], [2.34, 6.485, 7.94], [3.565, 8.824, 11.05], [9.112, 5.189, 10.784], [9.025, 0.168, 16.618], [1.194, 2.421, 5.238], [0.856, 8.887, 6.454], [7.804, 4.439, 10.103], [4.861, 2.137, 6.57], [2.404, 6.354, 6.311], [0.125, 1.775, 7.563], [9.441, 9.704, 10.564], [1.341, 10.381, 6.017], [5.27, 7.155, 8.187], [6.27, 3.005, 6.582], [5.158, 4.375, 8.43], [3.349, 3.899, 10.162], [2.009, 1.118, 11.083], [9.057, 8.816, 14.749], [3.773, 2.955, 5.663], [7.704, 4.504, 8.466], [0.633, 9.233, 17.906], [3.33, 4.538, 12.929], [3.962, 6.274, 5.942], [1.108, 8.76, 8.052], [2.507, 7.966, 10.166], [6.443, 4.4, 7.435], [5.823, 9.786, 6.485], [7.312, 9.922, 5.896], [7.175, 0.391, 10.203], [1.628, 7.661, 5.716], [9.338, 5.427, 14.747], [6.809, 1.816, 10.86], [0.986, 2.712, 8.543], [5.941, 8.342, 9.043], [6.418, 5.698, 6.443], [5.719, 9.681, 8.114], [3.035, 10.373, 10.978], [6.682, 0.088, 14.563], [4.353, 1.982, 8.121], [0.433, 1.247, 6.06], [5.031, 0.62, 6.012], [8.786, 10.09, 6.449], [7.574, 1.102, 13.661], [5.044, 8.579, 10.381], [3.703, 8.383, 12.599], [1.553, 7.498, 8.953], [9.752, 8.802, 6.186], [9.444, 0.815, 5.597], [1.853, 4.984, 5.62], [2.654, 3.883, 11.659], [0.164, 5.108, 10.276], [5.625, 8.438, 16.729], [0.591, 0.811, 11.772], [2.595, 2.293, 12.026], [10.011, 10.162, 12.01], [5.408, 2.398, 10.366], [0.121, 3.906, 9.19], [8.699, 10.322, 8.065], [7.509, 8.36, 9.436], [6.617, 5.139, 10.922], [5.009, 3.538, 15.215], [0.405, 6.575, 9.627], [1.69, 1.731, 9.616], [2.088, 3.343, 7.554], [1.221, 4.665, 11.415], [8.223, 9.851, 9.534], [4.496, 3.163, 9.274], [7.983, 2.859, 10.48], [6.675, 1.717, 12.475], [5.295, 6.881, 6.585], [0.731, 0.395, 20.091], [7.837, 0.556, 23.758], [7.508, 9.306, 21.944], [8.805, 5.252, 17.798], [7.643, 0.501, 17.957], [0.946, 7.663, 20.219], [10.277, 0.561, 23.707], [4.98, 9.312, 21.748], [4.141, 4.326, 18.498], [2.468, 4.597, 17.247], [1.146, 4.056, 22.233], [2.586, 4.055, 23.76], [5.027, 7.56, 23.706], [8.982, 5.806, 23.333], [10.358, 4.227, 14.795], [7.836, 4.056, 23.762], [2.259, 2.306, 21.946], [10.141, 2.604, 19.642], [9.509, 8.53, 16.732], [0.605, 1.88, 18.035], [6.924, 3.527, 15.871], [5.742, 9.84, 17.614], [2.587, 0.555, 23.759], [8.424, 9.276, 18.702], [9.26, 4.459, 19.567], [6.584, 8.155, 13.285], [7.509, 2.307, 21.946], [3.731, 5.805, 23.334], [3.732, 9.304, 23.333], [6.396, 4.057, 22.235], [1.228, 3.97, 20.15], [0.595, 5.795, 19.517], [10.162, 9.1, 19.702], [2.259, 9.306, 21.945], [4.608, 8.469, 15.441], [9.614, 7.029, 18.545], [5.218, 6.122, 13.871], [7.745, 4.933, 14.587], [8.624, 3.394, 16.99], [6.216, 4.066, 20.059], [5.949, 0.568, 19.936], [2.296, 2.888, 16.142], [5.202, 2.436, 19.38], [1.145, 0.556, 22.234], [8.982, 2.306, 23.335], [10.277, 4.061, 23.704], [10.231, 2.313, 21.749], [0.76, 8.001, 15.551], [7.837, 7.556, 23.759], [1.146, 7.556, 22.231], [8.982, 9.306, 23.334], [2.586, 7.554, 23.758], [10.23, 9.315, 21.748], [10.23, 5.815, 21.748], [5.056, 9.208, 19.562], [2.174, 6.363, 18.311], [2.696, 10.427, 16.546], [5.507, 5.711, 19.099], [2.259, 5.804, 21.945], [1.998, 0.389, 18.368], [6.396, 7.556, 22.234], [3.195, 9.348, 19.092], [6.396, 0.555, 22.233], [9.242, 6.36, 16.102], [7.509, 5.805, 21.947], [10.278, 7.561, 23.704], [6.038, 7.499, 20.077], [3.732, 2.305, 23.335], [4.981, 2.312, 21.751], [5.026, 4.06, 23.706], [5.027, 0.558, 23.706], [4.98, 5.815, 21.75], [0.262, 8.904, 12.64], [4.884, 7.475, 17.818], [3.121, 5.702, 15.758], [8.846, 0.344, 12.964], [6.116, 2.153, 17.468], [4.073, 4.915, 14.427], [4.018, 1.632, 16.218], [4.87, 7.838, 13.74], [9.528, 6.469, 13.508], [7.991, 2.256, 14.73], [0.442, 4.642, 17.609], [7.134, 8.219, 16.202], [10.412, 2.516, 16.049], [10.388, 7.966, 13.997], [3.574, 1.68, 18.504], [7.172, 6.093, 12.717], [8.494, 1.564, 19.318], [7.365, 8.991, 14.579], [2.541, 8.006, 16.834], [6.775, 5.278, 17.604]]}, "structure_after_r2SCAN": {"cell_angstrom": [10.5, 10.5, 29.0], "elements": "O Si O Si O O O Si Si Si Si O O O O O O O Si O O O O O O O O Si Si O O O Si Si Si Si O O O O O Si O Si Si O O Si O O O Si Si Si O O Si O O O O O O O O O O Si Si O O Si O O O Hf Hf O O O O Hf Hf O O Hf O O O Hf Hf O Hf O O O O O O Hf Hf Hf O Hf Hf O O O O O O O O O Hf Hf Hf O O O O Hf Hf O O O Hf O O Hf O Hf Hf O Hf O O O O Hf O O O O O O O O O Al Dy Al O O O O Dy Al O Dy O Al Dy O", "tags": "00011100100010000111001100100010110000110000111000011111110011111011111012211122112222122111112111222211121111111112222122222211112121212212222211111111111111111111", "positions_angstrom": [[5.39, 8.342, 5.872], [2.246, 3.444, 5.956], [2.34, 6.485, 7.94], [3.58, 8.81, 11.049], [9.124, 5.146, 10.782], [9.408, -0.036, 16.283], [1.194, 2.421, 5.238], [0.856, 8.887, 6.454], [7.827, 4.368, 10.082], [4.861, 2.137, 6.57], [2.404, 6.354, 6.311], [0.125, 1.775, 7.563], [9.53, 9.586, 10.453], [1.341, 10.381, 6.017], [5.27, 7.155, 8.187], [6.27, 3.005, 6.582], [5.158, 4.375, 8.43], [3.359, 3.846, 10.132], [1.998, 1.109, 11.078], [9.369, 8.555, 14.488], [3.773, 2.955, 5.663], [7.704, 4.504, 8.466], [1.023, 9.008, 17.62], [3.471, 4.53, 12.828], [3.962, 6.274, 5.942], [1.108, 8.76, 8.052], [2.519, 7.974, 10.151], [6.443, 4.4, 7.435], [5.823, 9.786, 6.485], [7.312, 9.922, 5.896], [7.225, 0.32, 10.196], [1.628, 7.661, 5.716], [9.71, 5.216, 14.468], [6.854, 1.754, 10.82], [0.986, 2.712, 8.543], [5.941, 8.342, 9.043], [6.418, 5.698, 6.443], [5.719, 9.681, 8.114], [3.033, 10.362, 11.042], [6.874, -0.058, 14.52], [4.353, 1.982, 8.121], [0.433, 1.247, 6.06], [5.031, 0.62, 6.012], [8.786, 10.09, 6.449], [7.705, 0.958, 13.555], [5.052, 8.616, 10.362], [3.81, 8.281, 12.559], [1.553, 7.498, 8.953], [9.752, 8.802, 6.186], [9.444, 0.815, 5.597], [1.853, 4.984, 5.62], [2.689, 3.879, 11.629], [0.187, 5.107, 10.276], [5.981, 8.212, 16.468], [0.568, 0.795, 11.76], [2.549, 2.299, 12.018], [10.111, 10.02, 11.894], [5.459, 2.364, 10.342], [0.121, 3.906, 9.19], [8.699, 10.322, 8.065], [7.516, 8.313, 9.406], [6.648, 5.044, 10.916], [5.357, 3.421, 14.995], [0.401, 6.578, 9.634], [1.682, 1.712, 9.609], [2.088, 3.343, 7.554], [1.272, 4.686, 11.392], [8.255, 9.787, 9.508], [4.53, 3.144, 9.27], [8.036, 2.789, 10.43], [6.746, 1.594, 12.429], [5.295, 6.881, 6.585], [1.124, 0.166, 19.789], [8.255, 0.308, 23.451], [7.927, 9.058, 21.637], [9.239, 5.003, 17.54], [8.026, 0.288, 17.616], [1.358, 7.438, 19.924], [10.696, 0.313, 23.4], [5.398, 9.064, 21.441], [4.548, 4.075, 18.222], [2.859, 4.358, 16.99], [1.565, 3.808, 21.926], [3.004, 3.807, 23.453], [5.445, 7.312, 23.399], [9.401, 5.558, 23.026], [10.719, 4.006, 14.497], [8.255, 3.808, 23.455], [2.678, 2.058, 21.638], [10.565, 2.337, 19.339], [9.87, 8.296, 16.457], [1.016, 1.655, 17.715], [7.254, 3.43, 15.692], [6.118, 9.612, 17.345], [3.005, 0.307, 23.452], [8.818, 9.054, 18.352], [9.694, 4.205, 19.296], [6.827, 8.1, 13.046], [7.927, 2.059, 21.639], [4.15, 5.557, 23.027], [4.15, 9.056, 23.026], [6.815, 3.809, 21.927], [1.658, 3.717, 19.84], [1.019, 5.56, 19.246], [10.545, 8.839, 19.393], [2.677, 9.058, 21.638], [4.91, 8.268, 15.238], [10.012, 6.815, 18.291], [5.54, 6.008, 13.661], [8.104, 4.76, 14.322], [9.047, 3.19, 16.688], [6.625, 3.823, 19.764], [6.366, 0.319, 19.647], [2.705, 2.672, 15.865], [5.597, 2.19, 19.105], [1.564, 0.308, 21.927], [9.401, 2.058, 23.028], [10.696, 3.813, 23.396], [10.65, 2.065, 21.442], [1.123, 7.809, 15.282], [8.256, 7.308, 23.452], [1.565, 7.308, 21.924], [9.4, 9.058, 23.027], [3.005, 7.306, 23.45], [10.649, 9.067, 21.44], [10.648, 5.567, 21.441], [5.454, 8.959, 19.27], [2.606, 6.117, 18.085], [3.068, 10.219, 16.25], [5.896, 5.465, 18.822], [2.677, 5.556, 21.638], [2.392, 0.146, 18.061], [6.814, 7.308, 21.926], [3.601, 9.1, 18.776], [6.814, 0.307, 21.926], [9.629, 6.127, 15.841], [7.928, 5.557, 21.64], [10.696, 7.313, 23.397], [6.461, 7.253, 19.788], [4.15, 2.057, 23.028], [5.4, 2.064, 21.444], [5.445, 3.812, 23.399], [5.446, 0.31, 23.398], [5.398, 5.567, 21.442], [0.504, 8.809, 12.417], [5.29, 7.224, 17.561], [3.484, 5.558, 15.566], [8.858, 0.035, 12.842], [6.503, 1.935, 17.198], [4.417, 4.791, 14.23], [4.44, 1.383, 15.956], [5.133, 7.714, 13.525], [9.917, 6.275, 13.247], [8.261, 2.097, 14.535], [0.844, 4.449, 17.329], [7.472, 7.995, 15.906], [10.813, 2.269, 15.717], [10.746, 7.775, 13.742], [3.977, 1.427, 18.215], [7.514, 6.039, 12.564], [8.905, 1.346, 18.962], [7.691, 8.886, 14.331], [2.917, 7.763, 16.573], [7.177, 5.012, 17.312]]}, "notes_on_the_results": {"known_limit": "Where our DFT code holds a lanthanide's 4f shell in the core, it uses pslibrary's PAW files with an added f projector. That projector was set by agreement with VASP, so a repeat in VASP isn't wholly independent. "}, "run_times": ["melt and quench of 2 cells with the learned potential PET-MAD, 64 runs (164 atoms): 2,225 to 6,183 s each on 4 vCPUs (AMD EPYC, Intel Xeon).", "r²SCAN relaxation in our DFT code, 128 runs (164 atoms): 113 to 864 s each on 16 vCPUs (AMD EPYC, Intel Xeon).", "HSE06 single point in our DFT code, 4 runs (164 atoms): 510 to 821 s each on 16 vCPUs (AMD EPYC, Intel Xeon)."]}